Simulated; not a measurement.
{"formula": "TaNb6Rh2", "space_group": "C2/m", "property": "optical response and colour of a metal", "method": {"name": "r²SCAN", "program": "dft", "known_error": "In our tests on 21 metals, its reflectance near 633 nm missed the measured one by 4 percentage points in the median, but by 19 to 28 in copper, TiN and AuAl₂, and in an earlier test by 38 in VN."}, "notes": ["The spectrum is that of independent particles, without local fields or spin–orbit coupling. The free electrons' damping isn't calculated, but taken as 0.1 eV. The transitions between bands are smeared by 0.1 eV, and their lifetimes, which would smooth peaks and dips, are left out.", "A reflectance is a flat surface's at normal incidence, and the colour is that of its mirror reflection in daylight. They and ε are means over polarisations. The film is free-standing and has that mean ε, and the sunlight is AM1.5G. The sphere is far smaller than the wavelength, and a value for a range is a mean over photon energy.", "The lowest plasmon is taken as the first energy at which ε₁ rises through zero with an ε₂ under 2, or under 5 if that zero is sharp. The strongest peak of energy loss can lie far higher. Over 8 eV ε₁ often grazes zero, so the plasmon can be many eV wide, and another zero could have counted. Its energy hasn't been tested against measurement."], "values": {"unscreened_plasma_energy_of_free_electrons_eV": 4.12, "least_unscreened_plasma_energy_over_polarisations_eV": 3.99, "polarisation_of_plasmon_and_onset": "none, as they are those of the mean ε", "lowest_plasmon_eV": 13.56, "interband_onset_eV": null, "reflectance_percent": {"450 nm": 59, "550 nm": 68, "633 nm": 71, "650 nm": 71}, "permittivity_at_633_nm": {"ε1": -16, "ε2": 32}, "interband_ε2": {"0.5 eV": 156, "0.75 eV": 98, "1 eV": 67, "1.25 eV": 55, "1.5 eV": 48, "2 eV": 30, "3 eV": 17, "5 eV": 15}, "plasmonic_quality_−ε1/ε2_at_633_nm": 0.51, "colour_CIELAB": {"L*": 86, "a*": 0, "b*": 7, "C*": 7}, "sunlight_absorbed_by_an_opaque_piece_percent": 30, "daylight_through_a_10_nm_film_percent": 16, "width_of_hyperbolic_range_eV": 0.0, "absorption_of_a_small_sphere_in_water_um2_per_um3": {"400 to 700 nm": 12, "700 to 1350 nm": 2.7}, "mean_interband_ε2_from_800_to_2500_nm": 78}, "structure": {"cell": {"a": 10.147, "b": 3.319, "c": 9.608, "beta": 108.81}, "sites": [["Ta", "2a", 0, 0, 0], ["Nb", "4i", 0.0032, 0, 0.67], ["Nb", "4i", 0.3307, 0, 0.1104], ["Nb", "4i", 0.332, 0, 0.4451], ["Rh", "4i", 0.3371, 0, 0.7818]], "relaxed_in": "r²SCAN", "starting_structure": "a calculated one from the Alexandria database"}, "ground_state": {"method": "r²SCAN", "program": "dft", "energy_above_hull_meV_per_atom": 63, "magnetic_order": "none"}, "notes_on_the_results": {"notes": ["The free electrons' plasma energy is 4.12 eV (4.2 along b, 4.2 along a and 4.0 perpendicular to the ab plane). With the transitions between bands, the lowest plasmon lies at 13.56 eV, where the mean ε₁ rises through zero and ε₂, with the free electrons' part, is 1.9.", "The mean ε₂ of the transitions between bands is already over 1 at 0.3 eV, the lowest energy that is looked at, so no onset is given. A clear window, in which it stays under 1 just above the plasmon, is looked for only where the plasmon lies under 5 eV.", "At 633 nm, depending on the polarisation, the reflectance runs from 67 to 76%, a contrast of 9 points.", "The absorption of a small sphere of it in water has no strong, clear peak between 0.5 and 5 eV, but rises to 34 μm² per μm³ by 5 eV. The sphere's plasmon needs ε₁ near −3.5 and a small ε₂."]}, "run_times": {"this_property": ["r²SCAN single point with independent-particle optics (9 atoms, 432 k-points, 156 bands, k·p interpolation between the k-points): 4.0 min on 4 vCPUs (Intel Xeon)."]}}